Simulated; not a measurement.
{"formula": "Tl3USn2S6", "space_group": "C2/m", "property": "orbital make-up of the electronic states", "method": {"name": "r²SCAN+rVV10, with Löwdin's projections of the states", "program": "our DFT code", "known_error": "In our tests on 61 crystals, our DFT code and VASP agreed within 0.05 eV on a centre and 1 point on a share nine times in ten, but another choice of orbitals often changes a share by 10 to 60% of itself, and typically moves a centre by 0.1 eV, or by 0.3 for an early metal's d and 0.7 for a metal's p."}, "notes": ["Our DFT code projects the states on free atoms' orbitals, made orthogonal by Löwdin's method, and our own script averages over energy, so counts and shares are approximate.", "A shell's centre is the mean energy of the middle 80% of its filled states, over all its element's atoms, and its marks are the means around their 10% and 90% points. Its count includes its share of the bonds, so a formally empty shell has one too.", "Energies are from the valence-band top, and states are counted down to −12 eV, or −17 for Tl 6s, Tl 6p, U 6d, Sn 5s, Sn 5p and S 3p. A shell may have gaps between its marks, so its centre is a mean and needn't be a level. Weight in a distant band can pull a mark far out, and the centre too.", "In reality the 5f states of U are much changed by spin–orbit coupling and by correlation, which are left out, so their figures are only a rough guide.", "The shares of the highest filled and the lowest empty state are means over any states that are degenerate with them. Those within 0.3 eV can differ, since a flatter band nearby can outweigh that state.", "The rest of the states lies in shells that aren't named, such as most elements' outer s, or in no orbital, as between the atoms. Most metals' empty p shells aren't projected on, so their neighbours' counts and shares take in part of that weight.", "The d shell of U is wide enough to take in part of the neighbours' states, so its weight in the filled states can be too high.", "These states are calculated without spin–orbit coupling, which would split Sn 5p and Tl 6p.", "The remaining notes are on the crystal's structure and ground state.", "A partly filled 5f shell has several states in r²SCAN, and a calculation can end in one that is up to 0.1 eV per atom above the lowest, with another gap and another ranking of the magnetic orders.", "The ground state's moments on uranium are the spins alone, without the orbital moments that spin–orbit coupling brings. The real moments on uranium, and their order, may be quite different, or they may vanish.", "r²SCAN puts the filled 5f levels of uranium too high and the empty ones too low, so the real gap may be much wider than r²SCAN's.", "With spin–orbit coupling a gap in r²SCAN+rVV10 is usually too narrow, so it needn't be nearer the real one than the gap without.", "r²SCAN+rVV10 can choose the wrong magnetic order, or give one to a crystal that really has none."], "structure": {"cell": {"a": 7.189, "b": 12.301, "c": 7.562, "beta": 107.83}, "sites": [["Tl", "2a", 0, 0, 0], ["Tl", "4g", 0, 0.3283, 0], ["U", "2d", 0, 0.5, 0.5], ["Sn", "4h", 0, 0.1671, 0.5], ["S", "4i", 0.2658, 0, 0.7113], ["S", "8j", 0.2192, 0.3454, 0.6987]], "relaxed_in": "r²SCAN+rVV10", "starting_structure": "a calculated one from the Alexandria database"}, "values": {"filled_shells": {"Tl 6s": {"electrons_per_atom": 1.9, "centre_eV": -4.46, "lower_mark_eV": -6.1, "upper_mark_eV": -1.1}, "Tl 6p": {"electrons_per_atom": 0.9, "centre_eV": null, "lower_mark_eV": null, "upper_mark_eV": -1.4}, "U 6d": {"electrons_per_atom": 2.7, "centre_eV": null, "lower_mark_eV": null, "upper_mark_eV": -0.6}, "U 5f": {"electrons_per_atom": 2.8, "centre_eV": -0.97, "lower_mark_eV": -2.6, "upper_mark_eV": -0.2}, "Sn 5s": {"electrons_per_atom": 1.9, "centre_eV": -4.95, "lower_mark_eV": -8.3, "upper_mark_eV": -0.2}, "Sn 5p": {"electrons_per_atom": 1.6, "centre_eV": null, "lower_mark_eV": null, "upper_mark_eV": -2.1}, "S 3p": {"electrons_per_atom": 4.5, "centre_eV": -2.56, "lower_mark_eV": -5.1, "upper_mark_eV": -1.0}}, "shares_within_0.3_eV_of_the_valence_band_top_percent": {"S 3p": 34, "U 5f": 33, "Sn 5s": 20, "U 6d": 5, "Tl 6p": 3, "Tl 6s": 3, "the rest": 2}, "shares_within_0.3_eV_of_the_conduction_band_bottom_percent": {"U 5f": 67, "S 3p": 20, "Tl 6p": 6, "Sn 5p": 1, "Sn 5s": 1, "Tl 6s": 1, "the rest": 4}, "shares_of_the_highest_filled_state_percent": {"S 3p": 46, "Sn 5s": 26, "U 5f": 21, "U 6d": 2, "Tl 6p": 2, "Tl 6s": 1, "the rest": 3}, "shares_of_the_lowest_empty_state_percent": {"U 5f": 67, "S 3p": 19, "Tl 6p": 6, "Sn 5p": 3, "the rest": 5}}, "ground_state": {"method": "r²SCAN+rVV10", "program": "our DFT code", "energy_above_hull_meV_per_atom": 5, "magnetic_order": "antiferromagnetic"}, "notes_on_the_results": {"notes": ["Part of Tl 6p lies far down, among the s bands, which pull its lower mark down to −12.5 eV, and can pull its centre too, which comes out at −4.63 eV, so neither is given as a value.", "Part of U 6d lies far down, among the s bands, which pull its lower mark down to −12.7 eV, and can pull its centre too, which comes out at −4.82 eV, so neither is given as a value.", "Part of Sn 5p lies far down, among the s bands, which pull its lower mark down to −12.4 eV, and can pull its centre too, which comes out at −4.39 eV, so neither is given as a value."]}, "run_times": {"this_property": ["Our DFT code, r²SCAN+rVV10 single point with density of states (24 atoms, 48 k-points, 324-point k-mesh for the density of states, spin-polarised): 75 s on 16 vCPUs (AMD EPYC)."]}}